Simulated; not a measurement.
{"formula": "Sr2Al3Ge", "space_group": "P-6m2", "property": "relaxed structure and formation energy", "method": {"name": "r²SCAN", "program": "dft", "known_error": "On alloys and other crystals with few anions or none in our tests, it missed measured formation enthalpies by 0.05 eV per atom and volumes by 1.5% on average. Its competing phases and elements may have used any of our builds. Put on one zero, their energies agreed within 0.13 meV per atom in nine of ten, but about one magnetic run in fifty ended in another state."}, "notes": ["A learned potential took the relaxation's first steps, and DFT finished it. No distortion of lower symmetry was looked for, except any that an order of spins or orbitals brings, so the crystal may be unstable against one.", "The hull is built from a list of measured and predicted phases of these elements, in the same method. Most of those were relaxed by a learned potential and then loosely by DFT, which in a few left the potential's cell as it was.", "The states at the Fermi level are averaged over about 0.1 eV.", "A label such as Al1 counts that element's sites, in the structure's order.", "The formation energy is relative to fcc Sr (ferromagnetic in r²SCAN, unlike the real metal; the moments lower that metal by about 8 meV per Sr atom), fcc Al and diamond Ge.", "The relaxed crystal is itself among the listed phases, one from the Materials Project."], "values": {"formation_energy_eV_per_atom": -0.403, "energy_above_hull_meV_per_atom": 56, "cohesive_energy_eV_per_atom": 3.44, "band_gap_eV": 0.0, "states_at_fermi_level_per_eV_per_atom": 0.43, "unenhanced_sommerfeld_coefficient_mJ_per_K2_per_mol_of_atoms": 1.01, "density_g_per_cm3": 3.38, "volume_Å3_per_atom": 26.92, "magnetic_order": "none", "dimensions_of_bonding": 3, "is_polar": false, "nearest_neighbours_Å": {"Al–Al": 2.54, "Al–Ge": 2.54, "Sr–Al": 3.48}, "neighbours": {"Sr": "9 Al (6 at 3.48 and 3 at 3.52 Å) and 3 Ge at 3.52 Å", "Al1": "3 Al at 2.54 Å and 6 Sr at 3.48 Å", "Al2": "3 Ge at 2.54 Å and 6 Sr at 3.52 Å", "Al3": "3 Al at 2.54 Å and 6 Sr at 3.48 Å", "Ge": "3 Al at 2.54 Å and 6 Sr at 3.52 Å"}, "lowest_mixture_of_other_formulas": [{"formula": "Sr3Al2Ge2", "space_group": "Immm", "share_of_atoms": 0.583, "formation_energy_eV_per_atom": -0.602, "structure_is_from": "the Materials Project"}, {"formula": "SrAl4", "space_group": "I4/mmm", "share_of_atoms": 0.417, "formation_energy_eV_per_atom": -0.26, "structure_is_from": "the Materials Project"}], "energy_above_that_mixture_meV_per_atom": 56}, "structure": {"cell": {"a": 4.391, "c": 9.672}, "sites": [["Sr", "2g", 0, 0, 0.2468], ["Al", "1c", "1/3", "2/3", 0], ["Al", "1d", "1/3", "2/3", 0.5], ["Al", "1e", "2/3", "1/3", 0], ["Ge", "1f", "2/3", "1/3", 0.5]], "relaxed_in": "r²SCAN", "before_relaxation": {"source": "a calculated one from the Materials Project", "space_group": "P-6m2", "cell": {"a": 4.42, "c": 9.628}, "sites": [["Sr", "2g", 0, 0, 0.2483], ["Al", "1c", "1/3", "2/3", 0], ["Al", "1d", "1/3", "2/3", 0.5], ["Al", "1e", "2/3", "1/3", 0], ["Ge", "1f", "2/3", "1/3", 0.5]]}}, "notes_on_the_results": {"notes": ["Another structure of this formula, one from Alexandria in space group Pmm2, lies 27 meV per atom below the crystal. That structure has a formation energy of −0.431 eV per atom and 26.9 Å³ per atom, and is listed with 6 atoms in its primitive cell. On its own mesh of k-points, that structure's gap is zero in r²SCAN.", "No lower state came from starting with parallel or opposed spins. The first, coarse run had moments, which died in the relaxation."]}, "run_times": {"relaxation_and_ground_state": ["The learned potential PET-MAD, first guess at the structure, which DFT may not use (6 atoms): 10 s on 4 vCPUs (Intel Xeon).", "r²SCAN single point, 9 runs: from 6 s (6 atoms, 256 k-points, spin-polarised, light settings) to 34 s (12 atoms, 128 k-points, spin-polarised, light settings) on 4 vCPUs, summing to 2.0 min.", "r²SCAN relaxation, 2 runs (6 atoms, 324 k-points, spin-polarised, 5 steps): 19 to 25 s each on 4 vCPUs.", "r²SCAN single point with band energies (6 atoms, 324 k-points, bands at 128 k-points): 9 s on 4 vCPUs (AMD EPYC 9R45).", "Together these used 12 vCPU-minutes."]}}